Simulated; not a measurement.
{"formula": "BaZnS2", "space_group": "Pnma", "property": "large polarons", "method": {"name": "r²SCAN+rVV10, by Fröhlich's model and Feynman's solution of it, from the band masses, the Born charges and the vibrations at Γ, with the response to a field in r²SCAN", "program": "dft", "known_error": "In our tests on six simple semiconductors and halides, the electrons' coupling lay within 20% of the value that follows from measurements in five (listed by Devreese, arXiv:cond-mat/0004497) and was half of it in CuCl (whose measured phonon we took from memory), and holes, edges of d or f bands and compounds of Pb, Bi or Po weren't tested."}, "notes": ["Masses are in electron masses, at the polar phonons' energy from each band edge, and α is the Fröhlich coupling. The model leaves out short-range forces, which can trap a carrier whatever its α.", "Here k is in the reciprocal vectors of the cell that is given.", "The remaining notes are on the crystal's structure and ground state.", "The gap in r²SCAN+rVV10 is typically 20 to 30% too narrow, by our tests."], "caution": "The crystal's structure or ground state is in some doubt; see the notes after the results.", "structure": {"cell": {"a": 6.902, "b": 4.039, "c": 14.759}, "sites": [["Ba", "4c", 0.0511, 0.25, 0.1559], ["Zn", "4c", 0.3909, 0.25, 0.9362], ["S", "4c", 0.2206, 0.25, 0.5179], ["S", "4c", 0.2723, 0.25, 0.7955]], "relaxed_in": "r²SCAN+rVV10", "starting_structure": "a calculated one from the Alexandria database"}, "values": {"electron_frohlich_coupling": 1.98, "electron_polaron_binding_meV": 62, "electron_polaron_mass_m_e": 0.83, "hole_frohlich_coupling": null, "hole_polaron_binding_meV": null, "hole_polaron_mass_m_e": null, "mean_longitudinal_polar_phonon_meV": 31}, "ground_state": {"method": "r²SCAN+rVV10", "program": "dft", "energy_above_hull_meV_per_atom": 64, "magnetic_order": "none"}, "notes_on_the_results": {"notes": ["ε∞ is 4.84 and ε₀ is 11.3, and 1/ε∞ − 1/ε₀, as a mean over directions, is 0.117. The longitudinal polar modes that screen most lie between 15 and 44 meV.", "Electrons, at Γ: the conductivity mass is 0.52, and α uses ⟨√m⟩² = 0.63. Summed over the polar modes, α is 1.98, and with a mean phonon of 31 meV the length √(ħ/2mω) is 14.0 Å. The polaron is bound by 62.3 meV, and its mass is 0.83. With the band's anisotropy, the coupling adds to the polaron's mass, to first order, as α = 2.49 would in a round band. By direction and band, the masses run from about 0.24 to 1.7 or more, so one mass stands for them only roughly.", "Holes, at Γ: the conductivity mass is 3.8, and α uses ⟨√m⟩² = 3.9. Summed over the polar modes, α is 4.90, and with a mean phonon of 31 meV the length √(ħ/2mω) is 5.6 Å. The polaron is bound by 166 meV, and its mass is 18. With the band's anisotropy, the coupling adds to the polaron's mass, to first order, as α = 5.77 would in a round band. By direction and band, the masses run from about 0.55 to 27 or more, so one mass stands for them only roughly. The polaron's mass is unsure, since at so strong a coupling it rises steeply with any error in α, and the carrier may trap itself. None of these numbers for the holes counts as a value, since in some directions their band turns back short of the energy at which its mass is fitted, so that the fitted masses jump from one direction to the next, and since in r²SCAN+rVV10 another valley at a point near k = (0, 0.34, 0), or a flat stretch of the band, lies within 0.05 eV of their edge, and the model leaves that out.", "Each band within 0.12 eV of an edge is calculated out to 0.4 Å⁻¹ from it, and interpolated smoothly between the calculated directions. The conductivity mass is from the carriers' mean squared speed in those bands, by Boltzmann's weights. Their kT is set to two fifths of the phonons' energy, so that a parabolic band's current would be carried at that energy.", "For the coupling and the range of masses, a band is taken as a parabola in each direction, which understates α and the polaron's mass where it flattens further out. Where it doesn't reach the phonons' energy, the parabola is fitted where it comes nearest to that, and is rough. In the coupling, a split-off band counts by its Boltzmann factor at 300 K, or is left out if it's over 0.04 eV away and flat in some direction. A polaron's mass is the conductivity mass times the factor that Feynman's whole solution gives for the ellipsoid that best fits its band.", "The remaining notes are on the crystal's structure and ground state.", "Another structure of this formula, one from OQMD in space group Pnma too but with its atoms arranged differently, lies 37 meV per atom below the crystal."]}, "run_times": {"this_property": ["r²SCAN+rVV10 finite-difference Γ-point phonons with their ground state (16 atoms, 48 k-points): 2.8 min on 16 vCPUs (Intel Xeon).", "r²SCAN DFPT permittivity and Born charges with their ground state (16 atoms, 48 k-points, further k-points of its own for the field's response): 32 s on 16 vCPUs (Intel Xeon).", "r²SCAN+rVV10 single point with band energies (16 atoms, 24 k-points, bands at 56 k-points): 20 s on 16 vCPUs (Intel Xeon).", "r²SCAN+rVV10 single point with band energies (16 atoms, 24 k-points, bands at 7 k-points): 24 s on 4 vCPUs (Intel Xeon).", "Together these used 60 vCPU-minutes."]}}